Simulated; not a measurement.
{"formula": "Ga2SbAs", "space_group": "P-4m2", "property": "thermal expansion", "method": {"name": "the quasi-harmonic approximation to first order (Grüneisen's relation), by finite displacements in r²SCAN+rVV10", "program": "The DFT code for the forces and stresses, with our own scripts for the phonons and their sums", "known_error": "In our test of r²SCAN on 31 insulators without moments, mostly simple and all bonded in three dimensions, the mean coefficient near 300 K was typically 9% from the measured one, and nine in ten were within 20%, while the seven whose axes were compared, all uniaxial, were typically 1 × 10⁻⁶/K off along an axis and 4 at worst, which a crystal that expands more may exceed."}, "notes": ["The phonons are frozen waves at 8 special wavevectors, in supercells of up to 24 atoms, with the crystal pulled and pushed by up to 0.8%.", "The modes and the stiffness are kept as at 0 K, so above 300 K a real crystal's coefficient usually rises further than these do.", "The full quasi-harmonic approximation, which lets the crystal soften as it swells and here, as a simplification, takes each frequency as a straight line in the strain, tends to overshoot in insulators.", "The listed modes are at the volume of 0 K, and their Grüneisen parameters are for pressure from all sides. A single mode's is less sure than a group's, above all at a low frequency.", "Left out are defects, melting and other changes of phase, and any anharmonicity beyond the modes' shift with strain.", "A mean coefficient is over the directions, and at one temperature unless a range is named. The bulk moduli are Reuss's bound. Those at 0 and 300 K are the static lattice's at those temperatures' volumes, so they have only the softening that comes from swelling. The modes are grouped by frequency, and their Grüneisen parameters are weighted by heat capacity. Those, the thermal pressures and any compliances are at the volume of 0 K with zero-point motion, and the mean coefficient is the thermal pressure over three times the modulus there.", "Wavevectors q are in the reciprocal axes of the conventional cell.", "The values leave out spin–orbit coupling.", "The remaining notes are on the crystal's structure and ground state.", "The ground state's two gaps alone don't show whether spin–orbit coupling has inverted the bands.", "With spin–orbit coupling a gap in r²SCAN+rVV10 is usually too narrow, unless the bands are inverted, so it needn't be nearer the real one than the gap without."], "caution": "The crystal's structure or ground state is in some doubt; see the notes after the results.", "values": {"mean_linear_expansion_at_300_K_1e-6_per_K": 6.5, "expansion_by_axis_at_300_K_1e-6_per_K": {"a": 6.7, "b": 6.7, "c": 6.1}, "thermal_pressure_by_axis_at_300_K_MPa_per_K": {"a": 1.2, "b": 1.2, "c": 1.2}, "compliances_at_0_K_per_TPa": {"S11 + S12": 9.49, "S13": -4.16, "S33": 13.6}, "mean_linear_expansion_by_temperature_1e-6_per_K": {"100 K": 3.2, "200 K": 5.8, "300 K": 6.5, "400 K": 6.8, "500 K": 6.9, "700 K": 7.1, "1000 K": 7.1, "1300 K": 7.1}, "mean_linear_expansion_from_300_to_1000_K_1e-6_per_K": 7.0, "fully_quasi_harmonic_expansion_at_300_K_1e-6_per_K": 6.7, "mean_gruneisen_parameter_at_300_K": 0.8, "mean_frequency_by_third_of_the_modes_cm-1": {"lowest": 70, "middle": 180, "highest": 236}, "gruneisen_parameter_by_third_of_the_modes": {"lowest": -0.2, "middle": 1.2, "highest": 1.4}, "part_of_mean_expansion_by_third_of_the_modes_1e-6_per_K": {"lowest": -0.5, "middle": 3.3, "highest": 3.8}, "thermal_pressure_at_300_K_MPa_per_K": 1.2, "zero_point_swelling_percent_of_volume": 0.35, "volume_at_300_K_Å3_per_atom": 25.58, "density_at_300_K_g_per_cm3": 5.45, "static_bulk_modulus_GPa": 64, "bulk_modulus_at_0_K_GPa": 63, "bulk_modulus_at_300_K_GPa": 62, "heat_capacity_at_constant_pressure_at_300_K_J_per_K_mol_atoms": 23.6, "specific_heat_at_300_K_J_per_g_K": 0.281, "calculated_wavevectors": [{"at": "q = (1/6, 0, 0)", "percent_of_zone": 7.4, "modes_as_cm-1_and_gruneisen_parameter": [[29, -0.1], [39, 0.5], [60, 1.3], [67, -1.2], [86, -0.2], [178, 1.32], [208, 1.13], [224, 1.58], [228, 1.49], [241, 1.39], [244, 1.33], [255, 1.17]]}, {"at": "q = (1/6, 0, 1/3)", "percent_of_zone": 14.8, "modes_as_cm-1_and_gruneisen_parameter": [[46, -0.4], [51, 0.2], [66, -0.6], [81, 0.1], [102, 1.1], [147, 1.2], [220, 1.41], [224, 1.46], [233, 1.3], [237, 1.37], [238, 1.52], [253, 1.15]]}, {"at": "X", "percent_of_zone": 3.7, "modes_as_cm-1_and_gruneisen_parameter": [[58, -0.6], [69, -0.3], [89, 0.1], [89, 0.5], [136, 1.2], [148, 1.0], [205, 1.54], [216, 1.34], [226, 1.3], [234, 1.7], [240, 1.47], [247, 1.33]]}, {"at": "q = (1/2, 0, 1/3)", "percent_of_zone": 7.4, "modes_as_cm-1_and_gruneisen_parameter": [[51, -1.1], [59, -1.0], [62, -0.4], [63, -0.4], [163, 0.8], [177, 0.89], [210, 1.6], [218, 1.44], [229, 1.27], [235, 1.44], [238, 1.67], [243, 1.35]]}, {"at": "q = (1/3, 1/6, 0)", "percent_of_zone": 14.8, "modes_as_cm-1_and_gruneisen_parameter": [[62, -0.1], [66, 0.0], [83, -0.1], [94, 0.2], [120, 1.1], [163, 1.2], [195, 1.31], [224, 1.44], [226, 1.55], [231, 1.57], [241, 1.54], [247, 1.2]]}, {"at": "q = (1/3, 1/6, 1/3)", "percent_of_zone": 29.6, "modes_as_cm-1_and_gruneisen_parameter": [[59, -0.4], [68, -0.3], [73, 0.1], [89, 0.2], [136, 1.0], [159, 1.0], [204, 1.44], [220, 1.44], [229, 1.4], [233, 1.5], [239, 1.45], [245, 1.44]]}, {"at": "q = (1/2, 1/3, 0)", "percent_of_zone": 7.4, "modes_as_cm-1_and_gruneisen_parameter": [[69, -0.8], [73, -0.7], [74, -0.6], [75, -0.6], [169, 1.2], [173, 1.18], [211, 1.3], [222, 1.46], [226, 1.54], [228, 1.7], [232, 1.25], [236, 1.63]]}, {"at": "q = (1/2, 1/3, 1/3)", "percent_of_zone": 14.8, "modes_as_cm-1_and_gruneisen_parameter": [[72, -0.6], [73, -0.5], [89, 0.1], [97, 0.1], [159, 1.2], [168, 1.2], [199, 1.41], [208, 1.21], [224, 1.55], [231, 1.65], [236, 1.51], [239, 1.63]]}]}, "structure": {"cell": {"a": 4.157, "c": 5.88}, "sites": [["Ga", "2g", 0, 0.5, 0.2672], ["Sb", "1a", 0, 0, 0], ["As", "1c", 0.5, 0.5, 0.5]], "relaxed_in": "r²SCAN+rVV10", "starting_structure": "an ordered model of a disordered alloy, made by putting other elements into a structure from the Materials Project or the Crystallography Open Database and relaxing it with the learned potential PET-OMat"}, "ground_state": {"method": "r²SCAN+rVV10", "program": "dft", "energy_above_hull_meV_per_atom": 35, "magnetic_order": "none"}, "notes_on_the_results": {"notes": ["As a check, a set that samples the zone more coarsely (6 special wavevectors, in supercells of up to 16 atoms) gives a mean coefficient of 6.4 × 10⁻⁶/K and a mean Grüneisen parameter of 0.78. Along an axis the two sets' coefficients differ by up to 0.3 × 10⁻⁶/K. Both sets were chosen by the learned potentials PET-OMAD and PET-MAD, which give 8.2 and 7.7 × 10⁻⁶/K for the mean coefficient, on structures that the potentials relaxed and DFT didn't.", "In the coarser set of wavevectors, the Grüneisen parameters of the groups of modes differ by up to 0.05, and their mean frequencies by up to 1%.", "Modes with a negative Grüneisen parameter cancel 11% of what the rest adds to the mean coefficient. In the coarser set that share is 13%.", "In DFT the crystal has no imaginary mode at the wavevectors that were calculated for these numbers, near the volume that zero-point motion gives it. It is stable throughout the zone in the learned potentials PET-OMAD, PET-MAD and PET-OMat, on structures that the potentials relaxed and DFT didn't.", "A separate calculation of its harmonic spectrum, by frozen waves, found no imaginary mode at its own wavevectors.", "The remaining notes are on the crystal's structure and ground state.", "In r²SCAN+rVV10, a gap as narrow as this crystal's is often half the real one, or less."]}, "run_times": {"this_property": ["The learned potential PET-OMAD, relaxation, and quasi-harmonic phonons in supercells (4-atom unit cell): 55 s on 4 vCPUs (Intel Xeon).", "The learned potential PET-MAD, relaxation, and quasi-harmonic phonons in supercells (4-atom unit cell): 82 s on 4 vCPUs (Intel Xeon).", "The learned potential PET-OMat, relaxation, and quasi-harmonic phonons in supercells (4-atom unit cell): 54 s on 4 vCPUs (AMD EPYC).", "r²SCAN+rVV10 single point, 12 runs (4 atoms, 490 k-points): 9 to 14 s each on 4 vCPUs (AMD EPYC), summing to 2.4 min.", "r²SCAN+rVV10 single point, 300 runs: from 11 s (8 atoms, 240 k-points) to 3.0 min (24 atoms, 96 k-points) on 16 vCPUs, summing to 3.6 h.", "Together these used 58 vCPU-hours."]}}